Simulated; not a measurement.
{"formula": "Ba2Au2Al", "space_group": "C2/m", "property": "optical response and colour of a metal", "method": {"name": "r²SCAN", "program": "dft", "known_error": "In our tests on 21 metals, its reflectance near 633 nm missed the measured one by 4 percentage points in the median, but by 19 to 28 in copper, TiN and AuAl₂, and in an earlier test by 38 in VN."}, "notes": ["The spectrum is that of independent particles, without local fields or spin–orbit coupling. The free electrons' damping isn't calculated, but taken as 0.1 eV. The transitions between bands are smeared by 0.1 eV, and their lifetimes, which would smooth peaks and dips, are left out.", "A reflectance is a flat surface's at normal incidence, and the colour is that of its mirror reflection in daylight. They and ε are means over polarisations. The film is free-standing and has that mean ε, and the sunlight is AM1.5G. The sphere is far smaller than the wavelength, and a value for a range is a mean over photon energy.", "r²SCAN puts the filled d bands of Au too high, so any transitions from them begin too low, in a true metal by some tenths of an eV.", "The lowest plasmon is taken as the first energy at which ε₁ rises through zero with an ε₂ under 2, or under 5 if that zero is sharp. The strongest peak of energy loss can lie far higher. Over 8 eV ε₁ often grazes zero, so the plasmon can be many eV wide, and another zero could have counted. Its energy hasn't been tested against measurement."], "values": {"unscreened_plasma_energy_of_free_electrons_eV": 2.54, "least_unscreened_plasma_energy_over_polarisations_eV": 1.62, "polarisation_of_plasmon_and_onset": "in the direction in which the crystal conducts best", "lowest_plasmon_eV": 8.06, "interband_onset_eV": null, "reflectance_percent": {"450 nm": 47, "550 nm": 56, "633 nm": 56, "650 nm": 57}, "permittivity_at_633_nm": {"ε1": -5.1, "ε2": 13}, "interband_ε2": {"0.5 eV": 52, "0.75 eV": 41, "1 eV": 30, "1.25 eV": 24, "1.5 eV": 20, "2 eV": 13, "3 eV": 5.3, "5 eV": 5.8}, "plasmonic_quality_−ε1/ε2_at_633_nm": 0.39, "colour_CIELAB": {"L*": 80, "a*": -3, "b*": 8, "C*": 9}, "sunlight_absorbed_by_an_opaque_piece_percent": 43, "daylight_through_a_10_nm_film_percent": 37, "width_of_hyperbolic_range_eV": 0.0, "absorption_of_a_small_sphere_in_water_um2_per_um3": {"400 to 700 nm": 32, "700 to 1350 nm": 6.5}, "mean_interband_ε2_from_800_to_2500_nm": 32}, "structure": {"cell": {"a": 13.081, "b": 4.56, "c": 11.855, "beta": 120.17}, "sites": [["Ba", "4i", 0.0094, 0, 0.1626], ["Ba", "4i", 0.1756, 0, 0.6062], ["Au", "4i", 0.3238, 0, 0.9297], ["Au", "4i", 0.4935, 0, 0.3605], ["Al", "4i", 0.2792, 0, 0.124]], "relaxed_in": "r²SCAN", "starting_structure": "a calculated one from the Alexandria database"}, "ground_state": {"method": "r²SCAN", "program": "dft", "energy_above_hull_meV_per_atom": 68, "magnetic_order": "none"}, "notes_on_the_results": {"notes": ["The free electrons' plasma energy is 2.54 eV (3.0 along b, 2.8 at 54° from c and 1.6 at 24° from a). The plasmon is given for light polarised in the direction in which the crystal conducts best. That polarisation's ε₁ first rises through zero at 3.08 eV, but with an ε₂ of 3.5 that is too damped to count as a plasmon. With such a loss a zero counts only if its width is under a fifth of its energy, and this one's width is 0.65 eV. The lowest zero that is sharp, or has little loss, is the plasmon at 8.06 eV.", "For light polarised in the direction in which the crystal conducts best, the ε₂ of the transitions between bands is already over 1 at 0.3 eV, the lowest energy that is looked at, so no onset is given. A clear window, in which it stays under 1 just above the plasmon, is looked for only where the plasmon lies under 5 eV.", "At 633 nm, by axis, ε is −7.2 + 12i at 43° from c, −6.7 + 14i along b and −1.5 + 13i at 13° from a. Depending on the polarisation, the reflectance runs from 49 to 60%, a contrast of 11 points.", "The absorption of a small sphere of it in water has no strong, clear peak between 0.5 and 5 eV, but rises to 68 μm² per μm³ by 5 eV. The sphere's plasmon needs ε₁ near −3.5 and a small ε₂.", "From 3.08 eV to 4.45 eV, ε₁ is negative for one polarisation and positive for another, and that is the widest of several such stretches. But to count as hyperbolic it has to be larger in size than ε₂ in both, and no such range is 0.05 eV wide. Within that stretch it comes nearest at 3.38 eV, where ε is −1.4 + 4.9i at 49° from c and 1.3 + 4.5i at 19° from a."]}, "run_times": {"this_property": ["r²SCAN single point with independent-particle optics (10 atoms, 225 k-points, 165 bands, k·p interpolation between the k-points): 83 s on 16 vCPUs (Intel Xeon)."]}}